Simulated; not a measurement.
{"material": "amorphous Sb₃₀Ge₉Se₆₁", "nominal_atomic_percent": {"Ge": 9.0, "Sb": 30.0, "Se": 61.0}, "how_its_cells_were_made": "A learned potential (a NEP) cooled 6 melts of about 100 atoms (starting temperature 1200 K) at 0.7 K/ps, under 0.3 GPa, and another, PET-MAD, annealed them. VASP, in r²SCAN+rVV10 without spin, then relaxed each glass's atoms and volume at 0 K. The melts were cooled under a load, which was chosen to bring six trial glasses near their measured densities. So fast a quench leaves more disorder than a real glass has, and the composition may really crystallise or unmix.", "cell": "Number 1 of 6. One cell's values scatter about the glass's.", "atoms_in_the_cell": {"Ge": 9, "Sb": 30, "Se": 61}, "structure": {"method": "A learned potential's quench, last relaxed in r²SCAN+rVV10 by our DFT code.", "cubic_cell_side_angstrom": 14.498, "positions_angstrom": {"Ge": [[4.64, 0.1, 9.41], [13.1, 2.09, 6.54], [2.22, 0.29, 13.41], [4.25, 5.86, 12.64], [7.42, 5.79, 10.83], [6.91, 1.02, 2.41], [5.49, 3.83, 4.07], [12.12, 3.72, 12.77], [2.41, 3.02, 5.92]], "Sb": [[2.26, 8.41, 13.72], [5.0, 11.21, 7.44], [7.5, 8.47, 8.83], [1.26, 1.71, 1.76], [0.03, 10.43, 9.39], [11.38, 5.24, 6.1], [3.13, 12.17, 11.4], [7.28, 8.43, 14.05], [7.52, 4.85, 6.6], [11.62, 6.59, 0.37], [1.57, 8.97, 6.52], [8.7, 11.16, 5.67], [14.15, 12.01, 0.26], [7.36, 2.06, 11.12], [11.55, 8.83, 7.39], [12.91, 6.26, 10.29], [4.86, 9.5, 3.78], [1.0, 13.64, 6.55], [1.01, 4.45, 12.88], [8.66, 7.03, 2.56], [8.01, 12.18, 1.01], [9.7, 0.68, 5.14], [1.36, 5.81, 8.45], [11.09, 0.43, 11.33], [12.09, 9.54, 2.76], [1.12, 8.28, 2.63], [4.21, 13.09, 2.72], [11.62, 11.34, 13.57], [11.68, 12.76, 8.19], [7.73, 12.64, 9.91]], "Se": [[11.71, 3.38, 7.92], [2.91, 9.82, 1.46], [3.03, 4.55, 11.1], [13.86, 0.52, 8.13], [12.13, 6.9, 2.98], [10.07, 9.06, 4.98], [6.18, 7.42, 1.7], [6.07, 6.03, 4.75], [2.05, 12.24, 8.42], [3.33, 1.96, 0.17], [10.67, 12.76, 5.04], [6.72, 13.29, 7.53], [0.12, 6.83, 12.22], [10.47, 2.07, 13.2], [9.36, 5.33, 0.7], [3.03, 5.91, 0.18], [14.41, 10.03, 4.07], [13.78, 3.15, 11.19], [2.23, 0.16, 11.03], [6.38, 10.87, 13.94], [11.85, 12.46, 1.44], [2.66, 8.0, 8.77], [9.08, 0.71, 9.55], [6.13, 9.19, 6.19], [9.85, 13.08, 12.59], [8.69, 4.03, 9.94], [10.2, 6.57, 8.0], [5.97, 10.36, 9.85], [3.15, 3.56, 3.69], [13.01, 4.3, 0.41], [13.27, 11.31, 6.85], [9.36, 4.23, 4.85], [11.0, 5.66, 11.97], [6.45, 4.99, 12.88], [12.3, 8.81, 10.23], [13.71, 9.31, 0.54], [4.43, 8.22, 12.24], [12.11, 1.42, 4.51], [5.54, 2.35, 9.35], [5.47, 0.33, 4.17], [8.7, 7.8, 11.08], [13.05, 12.31, 10.39], [9.85, 10.63, 8.36], [6.55, 3.35, 2.01], [14.47, 0.6, 14.14], [3.37, 4.75, 7.21], [9.46, 9.08, 1.0], [9.24, 0.67, 2.61], [1.71, 14.03, 3.02], [6.18, 2.67, 6.02], [3.51, 11.62, 4.79], [14.39, 7.0, 6.52], [7.0, 11.52, 3.3], [0.15, 3.46, 5.37], [6.02, 13.83, 11.45], [1.1, 10.63, 11.95], [3.0, 0.92, 6.84], [6.49, 14.32, 0.43], [2.94, 7.68, 4.66], [3.22, 12.73, 13.96], [5.79, 6.51, 9.27]]}}, "density": {"method": "The volume that VASP's r²SCAN+rVV10 gave after the learned potential's quench.", "known_error": "It was about 4% under the measured density in 32 chalcogenide glasses and films.", "g_per_cm3": 4.97}, "thermal_conductivity": {"method": "Calculated by the harmonic theory of Allen and Feldman, in r²SCAN+rVV10 without spin, by our plane-wave PAW DFT code. That relaxed the cell's atoms again at its volume, to 0.003 eV/Å, and found its force constants by perturbation theory, at 300 eV and Γ. They were interpolated to 4×4×4 wavevectors, with the long-ranged forces of the Born charges. A mode's diffusivity sums its couplings to the others by the heat flux, and we gave that sum's delta function a Gaussian's standard deviation of 0.35 meV, which is four spacings of the lower half of the modes. The modes have Bose–Einstein statistics, and the structure is frozen at every temperature. Anharmonicity, the long free paths of sound waves, any electrons' heat and a film's interfaces are left out.", "known_error": "It usually reads low, and it failed its check on changes. For about 35 chalcogenide glasses and films at room temperature, it gave a median of about 0.75 of the measured value, and 0.6 to 1.15 for eight in ten. Most bulk selenides read about 0.7, as did Ge₂Sb₂Te₅, the best-measured film, while one laboratory's films and two Te-rich glasses mostly read high. It followed the changes among bulk Ge–Ga–Se glasses, but among like tellurides it did worse than assuming none. Other temperatures are unchecked, and many such glasses soften or crystallise below 600 K.", "at_300_k_w_per_m_k": 0.181, "along_x_y_and_z_at_300_k_w_per_m_k": [0.212, 0.175, 0.155], "by_temperature_w_per_m_k": {"100 K": 0.161, "150 K": 0.172, "200 K": 0.177, "250 K": 0.179, "300 K": 0.181, "400 K": 0.182, "500 K": 0.183, "600 K": 0.183}}, "dielectric_response": {"method": "Perturbation theory in r²SCAN+rVV10 by our DFT code, on one shifted k-point, with the ions' part from the harmonic modes at Γ. One soft mode can dominate that part in a cell.", "known_error": "These weren't checked against measurements, and defect levels in a quenched cell's gap can inflate them. In 99 chalcogenide cells the electronic constant was a median 6% above that of a method in VASP, and the static one 9%.", "electronic_dielectric_constant": 9.7, "static_dielectric_constant": 33.1, "mean_born_charges_e": {"Ge": 2.58, "Sb": 3.3, "Se": -2.0}}, "run_times": ["r²SCAN+rVV10 relaxation, perturbation theory with a field and Allen–Feldman sums in our DFT code (100 atoms): 1,035 s on 16 vCPUs (AMD EPYC)."]}